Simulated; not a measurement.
{"material": "amorphous SiO₂/largely crystalline HfO₂ with an oxide layer of 75% Sc and 25% Ba", "family": "dipole layers between amorphous silica and largely crystalline hafnia", "design": {"dopant": "Ba", "codopant": "Sc", "share": 75}, "added_cations_1e14_per_cm2": {"Ba": 1.81, "Sc": 5.44}, "method": "Learned potentials made this structure. NEP89 quenched the two films, and PET-MAD relaxed them, and then, with every mass set to 25 u, melted the middle of the stack at 5000 K, held it at 3200 K for 4.5 ps, cooled it to 1400 K in 9 ps and then to 100 K, and relaxed it. r²SCAN at 500 eV (PAW, Γ point, dipole correction) then relaxed it for up to 12 steps, towards 0.12 eV/Å. Atoms tagged 0 stayed where the potentials put them, and those tagged 2 moved as one body. The undoped stacks' and crystalline oxides' values were calculated beforehand in the DFT code, with the same PAW files. A threshold shift is the vacuum step of a blank, which is the same stack with a layer of HfO₂, less this stack's.", "check_against_measurements": "This method missed its check: for six elements, differences between mean shifts were 0.32 V off, where 0.25 was allowed and predicting no change gives 0.44. That supports a large change's direction, and not its size. The other quantities are unchecked. No measured shift was compared for Ba. Measured with Sc alone, in other stacks: −0.05 V for a whole film of its oxide, with fixed charge taken out (Adachi et al., ECS Transactions 11(4), 157, 2007).", "limits": "There is no silicon channel, gate metal or fixed charge, and the layer was put at the interface by hand. The potentials have no explicit long-range electrostatics. PET-MAD's energies favour large dipoles more than r²SCAN's do, so it probably exaggerates differences between layers. The slab's free faces can set its gap. The melt's height is fixed by an assumed volume for each oxide, which the added thickness mostly repeats.", "note": "This is one small glass. Its step scatters from glass to glass by 0.6 to 1.2 V, depending on the layer, so only the mean of many is a prediction. A state's shares are as the DFT code divides it among the atoms, and another division would give other shares.", "zero_of_the_shifts": "The blank only adds HfO₂ to HfO₂, which should shift nothing, yet its vacuum step lies 0.26 ± 0.05 V from that of the stack with no layer, for an unknown cause. So the zero of these shifts is unsure by about that much, and those from the blank were mostly more negative than the measured ones.", "threshold_shift_of_all_cells_V": {"mean": -0.555, "standard_error": 0.081, "cells": 128, "mean_from_the_stack_with_no_layer": -0.291}, "r2SCAN": {"vacuum_step_hafnia_less_silica_eV": -1.608, "slab_gap_eV": 3.868, "highest_filled_state_shares": {"O": 0.95, "Si": 0.03, "Hf": 0.0, "Ba": 0.01, "Sc": 0.01}, "lowest_empty_state_shares": {"O": 0.39, "Si": 0.0, "Hf": 0.61, "Ba": 0.0, "Sc": 0.0}, "threshold_shift_V": 0.553, "largest_force_left_eV_per_angstrom": 0.116, "dopants": {"Ba": {"effective_coordination_number": 4.88, "oxygen_bond_angstrom": 2.68, "share_of_its_oxygens_on_Si": 0.4, "share_of_its_oxygens_on_Hf": 0.6}, "Sc": {"effective_coordination_number": 4.45, "oxygen_bond_angstrom": 2.044, "share_of_its_oxygens_on_Si": 0.33, "share_of_its_oxygens_on_Hf": 0.62}}, "Si_O_Si_bridges": 43, "oxygens_on_one_Si": 10, "O_O_bonds": 0}, "structure_from_the_learned_potentials": {"cell_angstrom": [10.5, 10.5, 29.0], "elements": "O Si O O O Si Si Si Si O O Si O O Si O O Si O O O Si O O O O O Si Si Si O O O O O Si O Si O Si O O O Si Si O O O Si Si O O Si O Si O O O O O O Si O O Si O O O O O O Si Hf O O Hf O Hf O Hf O O Hf O Hf O O O O O Hf Hf Hf O O Hf O O O Hf O Hf O Hf O O O O Hf Hf Hf Hf O Hf O O O Hf O O O O O Hf O Hf O O O O Hf O O O O Hf O O O O O Hf O O O Ba O O Sc Sc Sc Sc Sc O O Sc O O O O O Ba O", "tags": "0001011010000111101011011110001101000101110000011001111010000110010101112222112111222211111122212211222211112211122221122121221111122111212222111111111111111111111", "positions_angstrom": [[9.705, 2.914, 5.291], [5.353, 4.503, 6.702], [2.316, 9.972, 5.816], [6.102, 4.089, 10.756], [0.91, 6.389, 7.632], [0.69, 3.432, 15.547], [10.128, 4.85, 12.994], [0.956, 6.766, 6.033], [2.046, 7.595, 11.418], [6.154, 0.969, 7.898], [7.594, 1.298, 5.73], [10.492, 2.656, 8.442], [0.578, 3.699, 7.346], [7.481, 9.103, 9.869], [6.149, 2.462, 10.947], [1.662, 7.468, 9.871], [2.078, 10.236, 10.343], [9.18, 1.547, 6.068], [4.668, 10.107, 10.234], [6.654, 5.392, 6.323], [2.834, 6.132, 11.762], [3.406, 10.105, 11.287], [1.204, 1.643, 8.82], [0.551, 10.12, 13.759], [6.064, 3.565, 20.09], [7.713, 2.032, 10.761], [8.95, 3.841, 12.372], [7.882, 5.614, 7.328], [3.874, 9.891, 6.353], [2.011, 6.292, 8.818], [0.806, 7.91, 12.298], [6.445, 6.467, 9.934], [5.508, 2.968, 6.185], [2.757, 3.426, 11.697], [10.183, 0.298, 5.718], [0.75, 9.684, 6.282], [4.953, 0.424, 5.65], [7.654, 7.496, 9.531], [9.308, 1.839, 7.667], [2.062, 4.733, 11.202], [10.006, 10.165, 9.985], [0.56, 5.043, 11.674], [0.666, 5.363, 5.21], [6.073, 1.426, 6.332], [3.725, 6.947, 6.515], [9.153, 5.271, 6.484], [5.13, 4.514, 8.323], [2.117, 4.881, 9.572], [9.15, 2.625, 11.263], [10.303, 4.247, 6.025], [4.221, 5.457, 6.058], [9.923, 3.124, 9.902], [0.922, 0.067, 9.272], [8.924, 9.484, 12.24], [6.302, 4.905, 9.41], [3.804, 10.355, 7.917], [9.964, 1.467, 12.074], [2.442, 7.147, 5.579], [4.506, 8.368, 6.278], [0.769, 9.697, 7.915], [0.193, 8.203, 5.816], [8.979, 9.121, 10.665], [2.657, 9.811, 16.158], [7.91, 7.113, 7.979], [4.909, 0.551, 8.867], [3.346, 8.532, 11.849], [7.689, 4.542, 8.55], [5.08, 1.93, 9.818], [3.37, 6.848, 8.111], [3.314, 0.579, 12.595], [9.074, 7.477, 10.384], [9.673, 0.218, 13.111], [0.848, 6.436, 23.352], [0.84, 2.434, 21.784], [0.848, 4.959, 21.968], [4.346, 1.182, 23.364], [9.292, 0.836, 19.777], [2.56, 10.093, 18.318], [2.598, 5.285, 23.784], [3.294, 7.798, 16.288], [9.638, 6.19, 13.719], [6.137, 1.013, 19.638], [6.096, 3.845, 22.258], [6.098, 0.034, 23.79], [0.845, 1.179, 23.364], [7.844, 10.212, 21.97], [0.678, 0.27, 18.189], [2.737, 3.611, 20.169], [7.703, 8.802, 17.998], [2.793, 6.241, 19.722], [2.372, 4.678, 18.455], [4.242, 2.197, 19.63], [7.847, 6.435, 23.355], [4.343, 7.682, 21.776], [0.846, 10.214, 21.962], [9.601, 4.349, 18.229], [2.595, 2.476, 23.738], [7.842, 2.435, 21.778], [3.503, 5.938, 17.097], [6.269, 4.633, 18.294], [6.099, 7.725, 23.732], [7.846, 1.183, 23.362], [4.347, 10.21, 21.975], [2.596, 3.843, 22.262], [9.672, 8.185, 19.707], [6.636, 0.328, 16.564], [2.593, 8.868, 20.101], [3.686, 2.274, 14.969], [6.096, 9.097, 22.26], [9.596, 9.1, 22.248], [5.915, 10.11, 18.176], [0.605, 1.75, 19.721], [4.765, 7.71, 14.973], [4.347, 6.43, 23.359], [2.59, 7.728, 23.729], [9.589, 2.479, 23.74], [7.842, 7.685, 21.769], [1.114, 7.386, 19.66], [4.335, 8.682, 17.961], [9.598, 5.29, 23.782], [4.346, 4.959, 21.969], [9.501, 3.489, 20.134], [9.597, 7.73, 23.719], [4.012, 4.082, 15.848], [4.343, 2.431, 21.779], [2.595, 9.096, 22.254], [5.875, 6.358, 19.252], [0.885, 1.847, 15.455], [7.798, 3.175, 18.073], [6.093, 8.813, 20.107], [7.656, 7.532, 19.516], [9.598, 0.035, 23.78], [6.097, 5.283, 23.783], [1.421, 8.26, 17.88], [5.953, 4.436, 16.339], [7.807, 2.094, 19.786], [2.592, 0.033, 23.783], [8.146, 5.77, 18.493], [7.846, 4.962, 21.967], [0.849, 7.684, 21.766], [6.093, 2.476, 23.733], [9.595, 3.847, 22.263], [2.506, 1.037, 19.879], [9.794, 3.886, 16.282], [4.196, 0.8, 18.089], [7.363, 8.901, 15.033], [0.531, 5.728, 18.623], [0.574, 4.0, 14.025], [0.289, 7.82, 14.2], [4.355, 7.55, 19.726], [9.923, 9.19, 17.671], [3.803, 6.671, 13.576], [3.921, 2.57, 12.994], [2.183, 7.17, 14.694], [5.757, 2.198, 12.479], [2.127, 0.571, 14.706], [0.851, 3.155, 18.378], [4.14, 4.799, 14.012], [8.564, 0.539, 14.205], [4.244, 3.612, 18.107], [9.787, 8.517, 15.879], [7.542, 2.486, 15.256], [1.969, 4.139, 16.317]]}, "structure_after_r2SCAN": {"cell_angstrom": [10.5, 10.5, 29.0], "elements": "O Si O O O Si Si Si Si O O Si O O Si O O Si O O O Si O O O O O Si Si Si O O O O O Si O Si O Si O O O Si Si O O O Si Si O O Si O Si O O O O O O Si O O Si O O O O O O Si Hf O O Hf O Hf O Hf O O Hf O Hf O O O O O Hf Hf Hf O O Hf O O O Hf O Hf O Hf O O O O Hf Hf Hf Hf O Hf O O O Hf O O O O O Hf O Hf O O O O Hf O O O O Hf O O O O O Hf O O O Ba O O Sc Sc Sc Sc Sc O O Sc O O O O O Ba O", "tags": "0001011010000111101011011110001101000101110000011001111010000110010101112222112111222211111122212211222211112211122221122121221111122111212222111111111111111111111", "positions_angstrom": [[9.705, 2.914, 5.291], [5.353, 4.503, 6.702], [2.316, 9.972, 5.816], [6.086, 4.074, 10.743], [0.91, 6.389, 7.632], [0.454, 3.246, 15.356], [9.975, 4.802, 12.88], [0.956, 6.766, 6.033], [1.967, 7.56, 11.382], [6.154, 0.969, 7.898], [7.594, 1.298, 5.73], [10.492, 2.656, 8.442], [0.578, 3.699, 7.346], [7.459, 9.104, 9.825], [6.091, 2.45, 10.922], [1.633, 7.478, 9.83], [2.07, 10.206, 10.304], [9.18, 1.547, 6.068], [4.68, 10.078, 10.228], [6.654, 5.392, 6.323], [2.7, 6.061, 11.696], [3.385, 10.028, 11.238], [1.204, 1.643, 8.82], [0.455, 10.019, 13.659], [5.757, 3.206, 19.885], [7.631, 1.964, 10.71], [8.789, 3.817, 12.262], [7.882, 5.614, 7.328], [3.874, 9.891, 6.353], [2.011, 6.292, 8.818], [0.698, 7.896, 12.201], [6.437, 6.46, 9.923], [5.508, 2.968, 6.185], [2.575, 3.336, 11.61], [10.183, 0.298, 5.718], [0.75, 9.684, 6.282], [4.953, 0.424, 5.65], [7.639, 7.495, 9.518], [9.308, 1.839, 7.667], [1.918, 4.671, 11.13], [9.988, 10.173, 9.98], [0.418, 5.015, 11.57], [0.666, 5.363, 5.21], [6.073, 1.426, 6.332], [3.725, 6.947, 6.515], [9.153, 5.271, 6.484], [5.13, 4.514, 8.323], [2.063, 4.853, 9.516], [9.06, 2.573, 11.216], [10.303, 4.247, 6.025], [4.221, 5.457, 6.058], [9.878, 3.081, 9.89], [0.905, 0.07, 9.262], [8.818, 9.47, 12.199], [6.303, 4.897, 9.403], [3.804, 10.355, 7.917], [9.857, 1.445, 12.077], [2.442, 7.147, 5.579], [4.506, 8.368, 6.278], [0.769, 9.697, 7.915], [0.193, 8.203, 5.816], [8.95, 9.121, 10.628], [2.438, 9.543, 15.982], [7.91, 7.113, 7.979], [4.909, 0.551, 8.867], [3.295, 8.457, 11.796], [7.689, 4.542, 8.55], [5.004, 1.929, 9.806], [3.37, 6.848, 8.111], [3.28, 0.482, 12.551], [9.05, 7.478, 10.376], [9.58, 0.178, 13.095], [0.531, 6.034, 23.134], [0.522, 2.031, 21.566], [0.53, 4.557, 21.75], [4.029, 0.78, 23.147], [8.987, 0.489, 19.462], [2.267, 9.791, 18.14], [2.28, 4.883, 23.567], [3.074, 7.553, 16.129], [9.492, 6.14, 13.604], [5.855, 0.674, 19.418], [5.778, 3.443, 22.04], [5.781, -0.369, 23.573], [0.527, 0.776, 23.146], [7.527, 9.81, 21.752], [0.419, 0.022, 17.937], [2.411, 3.248, 19.951], [7.406, 8.498, 17.794], [2.447, 5.92, 19.559], [2.067, 4.387, 18.283], [3.948, 1.869, 19.407], [7.529, 6.032, 23.137], [4.025, 7.28, 21.559], [0.529, 9.812, 21.745], [9.301, 4.036, 18.007], [2.277, 2.073, 23.521], [7.524, 2.033, 21.561], [3.25, 5.705, 16.976], [5.997, 4.337, 18.14], [5.781, 7.322, 23.514], [7.528, 0.781, 23.145], [4.03, 9.808, 21.758], [2.279, 3.441, 22.045], [9.353, 7.909, 19.562], [6.318, 0.038, 16.346], [2.277, 8.53, 19.896], [3.526, 2.098, 14.85], [5.778, 8.694, 22.042], [9.278, 8.697, 22.031], [5.629, 9.794, 17.956], [0.312, 1.444, 19.479], [4.6, 7.482, 14.883], [4.029, 6.027, 23.142], [2.272, 7.325, 23.512], [9.271, 2.077, 23.523], [7.524, 7.282, 21.552], [0.779, 7.08, 19.434], [4.045, 8.395, 17.808], [9.28, 4.888, 23.564], [4.028, 4.556, 21.751], [9.201, 3.128, 19.912], [9.279, 7.328, 23.502], [3.759, 3.902, 15.732], [4.025, 2.029, 21.562], [2.277, 8.694, 22.037], [5.582, 6.039, 19.082], [0.752, 1.686, 15.247], [7.503, 2.874, 17.852], [5.779, 8.473, 19.904], [7.352, 7.228, 19.314], [9.28, -0.367, 23.562], [5.779, 4.881, 23.565], [1.09, 7.99, 17.677], [5.691, 4.254, 16.191], [7.517, 1.756, 19.55], [2.274, -0.369, 23.566], [7.86, 5.458, 18.338], [7.528, 4.56, 21.749], [0.531, 7.282, 21.548], [5.776, 2.074, 23.516], [9.277, 3.445, 22.046], [2.204, 0.71, 19.681], [9.519, 3.622, 16.058], [3.901, 0.498, 17.888], [7.149, 8.745, 14.743], [0.21, 5.428, 18.408], [0.4, 3.901, 13.873], [0.151, 7.749, 14.089], [4.036, 7.201, 19.516], [9.602, 8.991, 17.506], [3.677, 6.456, 13.475], [3.778, 2.506, 12.893], [2.012, 6.95, 14.519], [5.666, 2.189, 12.448], [2.052, 0.418, 14.58], [0.549, 2.864, 18.15], [3.968, 4.573, 13.87], [8.473, 0.452, 14.199], [3.954, 3.318, 17.905], [9.526, 8.406, 15.692], [7.178, 2.312, 15.053], [1.704, 3.968, 16.154]]}, "run_times": ["melt and quench of 2 cells with the learned potential PET-MAD, 64 runs (163 atoms): 2,089 to 5,390 s each on 4 vCPUs (AMD EPYC, Intel Xeon).", "r²SCAN relaxation, 128 runs (163 atoms): 116 to 1,160 s each on 16 vCPUs (AMD EPYC, Intel Xeon).", "HSE06 single point, 4 runs (163 atoms): 442 to 1,558 s each on 16 vCPUs (AMD EPYC, Intel Xeon)."]}